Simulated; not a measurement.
{"formula": "NiCuSb4", "space_group": "P2_1/c", "property": "Mössbauer parameters", "of": {"nucleus": "121Sb"}, "method": {"name": "r²SCAN", "program": "dft", "known_error": "In our tests its isomer shifts missed 16 measured ones by 0.5 mm/s on average, and its quadrupole couplings missed 83 measured ones of various elements, three of them Sb's, by 10% in the median."}, "notes": ["The parameters are for atoms at rest. Velocities are for the γ ray of 37.13 keV. The coupling is eQVzz, for the ground level's tabulated quadrupole moment Q of −543 mb (Stone, IAEA, INDC(NDS)-0833, 2021). A site's number counts its element's sites in the structure's order.", "The isomer shift is against InSb, from the density at the nucleus by a straight line that is fitted to the measured shifts of 16 sites. In our tests that line put InSb itself at +0.47 mm/s, and not at zero. How well it ranks similar crystals hasn't been tested.", "Spin–orbit coupling is left out, which can move the gradients at and beside Sb. In our tests it moved some heavy elements' by next to nothing, and Bi's in Bi₂Se₃ by over half."], "values": {"sites": {"Sb1": {"isomer_shift_mm_per_s": -1.38, "quadrupole_coupling_mm_per_s": 3.24, "Vzz_1e21_V_per_m2": -7.38, "asymmetry": 0.67, "Vzz_axis": "at 29° to its shortest bond (to Ni)"}, "Sb2": {"isomer_shift_mm_per_s": -1.54, "quadrupole_coupling_mm_per_s": 3.47, "Vzz_1e21_V_per_m2": -7.91, "asymmetry": 0.48, "Vzz_axis": "towards a neighbouring Ni"}}, "mean_isomer_shift_mm_per_s": -1.46}, "structure": {"cell": {"a": 6.363, "b": 6.35, "c": 6.353, "beta": 90.42}, "sites": [["Ni", "2a", 0, 0, 0], ["Cu", "2d", 0.5, 0, 0.5], ["Sb", "4e", 0.1225, 0.134, 0.6362], ["Sb", "4e", 0.3619, 0.627, 0.6245]], "relaxed_in": "r²SCAN", "starting_structure": "a calculated one from the Alexandria database"}, "ground_state": {"method": "r²SCAN", "program": "dft", "energy_above_hull_meV_per_atom": 70, "magnetic_order": "none"}, "notes_on_the_results": {"notes": ["By Löwdin's projections, Sb1's valence shell holds 1.78 s and 3.35 p electrons, of which the p orbital along the axis of Vzz holds 1.17 electrons, and the two across it 1.09 each on average; Sb2's valence shell holds 1.78 s and 3.36 p electrons, of which the p orbital along the axis of Vzz holds 1.18 electrons, and the two across it 1.09 each on average. These counts move charge from anions to cations, so they compare only between sites with like neighbours, and to about 0.03 electron. In our tests an imbalance of under 0.2 electron followed the gradient poorly. In a few test crystals an s electron was worth about −19 mm/s of shift, and a p electron +1."]}, "run_times": {"this_property": ["r²SCAN single point with electric field gradients, 2 runs (12 atoms): 21 s (360 k-points) and 45 s (686 k-points) on 16 vCPUs (Intel Xeon).", "r²SCAN single point (12 atoms, 360 k-points): 15 s on 16 vCPUs (AMD EPYC).", "Together these used 22 vCPU-minutes."]}}